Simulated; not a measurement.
{"formula": "K2CoPt2S4", "space_group": "C2/m", "property": "refractive index and optical absorption", "method": {"name": "r²SCAN by independent particles, moved to HSE06's gap, without excitons, local fields, phonons or spin–orbit coupling", "program": "dft", "known_error": "We have no test on magnets, and in our tests on 54 other crystals with direct gaps over 1.2 eV, it missed the refractive index measured below the gap by 3% on average."}, "notes": ["HSE06 can open a false gap in a magnetic chalcogenide, pnictide or intermetallic compound of V, Cr, Fe, Co or Ni that is really a metal, or make a real gap far too wide: in one of our tests three times the measured one.", "The onsets share the error of HSE06's gap. In our tests on 44 magnetic insulators of 3d metals, HSE06 missed the measured gap, mostly an edge of absorption, by 0.7 eV on average, and was usually too wide.", "The remaining notes are on the crystal's structure and ground state.", "r²SCAN's large moments can open a gap in a chalcogenide or pnictide of Fe, Co or Ni that is really a metal, as FeSe is, though a real gap may also be over twice as wide.", "r²SCAN can choose the wrong magnetic order, or give one to a crystal that really has none."], "caution": "Some of these results are doubtful; see the notes after them.", "values": {"refractive_index_at_long_wavelengths": 2.47, "electronic_permittivity": 6.1, "refractive_index_at_589_nm": 2.82, "refractive_index_at_589_nm_by_polarisation": {"along b": 2.65, "at 57° from a": 2.71, "at 27° from c": 3.1}, "birefringence_at_long_wavelengths": 0.275, "birefringence_at_589_nm": 0.454, "abbe_number": null, "onset_of_direct_absorption_at_1_per_μm_eV": 2.19, "onset_above_band_gap_eV": 0.26, "onset_of_direct_absorption_at_10_per_μm_eV": 2.31, "direct_absorption_at_589_nm_per_μm": 0, "efficiency_of_an_ideal_solar_cell_0.5_μm_thick_by_direct_absorption_percent": 16.4}, "structure": {"cell": {"a": 6.525, "b": 13.071, "c": 5.689, "beta": 120.36}, "sites": [["K", "4g", 0, 0.3433, 0], ["Co", "2a", 0, 0, 0], ["Pt", "2c", 0, 0, 0.5], ["Pt", "2d", 0, 0.5, 0.5], ["S", "8j", 0.1782, 0.1143, 0.3356]], "relaxed_in": "r²SCAN", "starting_structure": "a calculated one, made by putting other elements into a structure from the Materials Project or the Crystallography Open Database and relaxing it with the learned potential PET-OMat"}, "ground_state": {"method": "r²SCAN", "program": "dft", "energy_above_hull_meV_per_atom": 38, "magnetic_order": "antiferromagnetic", "kind_of_order_is_decided_in_this_method": false}, "notes_on_the_results": {"notes": ["Every transition is moved up by 1.13 eV, which makes the least direct gap 2.13 eV, as in HSE06. The band gap in HSE06 is 1.93 eV, and without phonons nothing is absorbed between the two.", "The transition across r²SCAN's least direct gap is weak: its Kane energy 2|p|²/m is 0.02 eV, as a mean over polarisations. The first transition at that point whose mean Kane energy is 1 eV or more lies 2.13 eV higher.", "Some polarisation reaches 1 per μm at 2.16 eV, and at 2.52 eV all of them do, a spread of 0.37 eV. The first polarisation lies nearly perpendicular to the ac plane and the last at 49° from a, 87° apart.", "Up to 9 eV, the mean ε₂, smoothed by 0.1 eV, has peaks of 1.9 at 2.4 eV, 3.8 at 3.4 eV, 8.8 at 4.5 eV and 5.7 at 6.8 eV.", "The mean index rises by 0.0938 from 656 to 486 nm, for an Abbe number of 19.5, which doesn't count, since the crystal absorbs at or near those wavelengths.", "Sunlight (AM1.5G) offers 16.2 mA/cm² above the band gap of 1.93 eV, of which a film 500 nm thick on a mirror, with no reflection at its front, absorbs 11.0 by direct transitions. With only the radiative loss of a perfect absorber with that gap, a film's efficiency would be 16.4%. That is as uncertain as the absorption near the edge.", "The shift exceeds the gap that it corrects, so the strength of the absorption near the edge is uncertain. Where that absorption is strong, the index is uncertain too, even at long wavelengths. In a magnet one shift for all transitions is crude, and those within an ion's own shell, which colour many such crystals, are missing. If p, d or f levels of Pt form a band edge, spin–orbit coupling mixes them, which can brighten a weak or forbidden transition, though not one that parity forbids, and can shrink the spread between polarisations.", "The remaining notes are on the crystal's structure and ground state.", "The crystal's relaxation began in space group Fmmm with 9 atoms in the primitive cell, and didn't keep that symmetry.", "The magnetic order is undecided, since the lowest states are too close to rank with confidence.", "The gap depends on the order: in r²SCAN and on the same k-points, another state, with a net moment of 1.0 μB per formula unit, has a gap that is 0.17 eV narrower."]}, "run_times": {"this_property": ["HSE06 single point with band energies (18 atoms, 24 k-points, bands at 7 k-points, spin-polarised): 93 s on 16 vCPUs (AMD EPYC).", "r²SCAN single point with independent-particle optics (18 atoms, 128 k-points, 64-point k-mesh for the optics, 203 bands, k·p interpolation between the k-points, spin-polarised): 11 s on one H100 GPU.", "r²SCAN single point with independent-particle optics (18 atoms, 128 k-points, 1 k-point for the optics, 57 empty bands, spin-polarised): 4.7 min on 16 vCPUs (Intel Xeon).", "Together these used 99 vCPU-minutes and 11 s of an H100."]}}